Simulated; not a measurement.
{"formula": "Cs3Ag3Sb2", "space_group": "R-3m", "property": "Mössbauer parameters", "of": {"nucleus": "121Sb"}, "method": {"name": "r²SCAN+rVV10", "program": "dft", "known_error": "In our tests its isomer shifts missed 16 measured ones by 0.5 mm/s on average, and its quadrupole couplings missed 83 measured ones of various elements, three of them Sb's, by 10% in the median."}, "notes": ["The parameters are for atoms at rest. Velocities are for the γ ray of 37.13 keV. The coupling is eQVzz, for the ground level's tabulated quadrupole moment Q of −543 mb (Stone, IAEA, INDC(NDS)-0833, 2021).", "The isomer shift is against InSb, from the density at the nucleus by a straight line that is fitted to the measured shifts of 16 sites. In our tests that line put InSb itself at +0.47 mm/s, and not at zero. How well it ranks similar crystals hasn't been tested.", "Spin–orbit coupling is left out, which can move the gradients at and beside Sb. In our tests it moved some heavy elements' by next to nothing, and Bi's in Bi₂Se₃ by over half.", "The remaining notes are on the crystal's structure and ground state.", "The gap in r²SCAN+rVV10 is typically 20 to 30% too narrow, by our tests."], "values": {"sites": {"Sb": {"isomer_shift_mm_per_s": 0.86, "quadrupole_coupling_mm_per_s": -2.2, "Vzz_1e21_V_per_m2": 5.02, "asymmetry": 0, "Vzz_axis": "along c"}}}, "structure": {"cell": {"a": 6.603, "c": 23.015}, "sites": [["Cs", "3a", 0, 0, 0], ["Cs", "6c", 0, 0, 0.414], ["Ag", "9d", 0.5, 0, 0.5], ["Sb", "6c", 0, 0, 0.2497]], "relaxed_in": "r²SCAN+rVV10", "starting_structure": "a calculated one, made by putting other elements into a structure from the Materials Project or the Crystallography Open Database and relaxing it with the learned potential PET-OMat"}, "ground_state": {"method": "r²SCAN+rVV10", "program": "dft", "energy_above_hull_meV_per_atom": 0, "magnetic_order": "none"}, "notes_on_the_results": {"notes": ["By Löwdin's projections, Sb's valence shell holds 1.63 s and 4.00 p electrons, of which the p orbital along the axis of Vzz holds 1.31 electrons, and the two across it 1.34 each on average. These counts move charge from anions to cations, so they compare only between sites with like neighbours, and to about 0.03 electron. In our tests an imbalance of under 0.2 electron followed the gradient poorly. In a few test crystals an s electron was worth about −19 mm/s of shift, and a p electron +1."]}, "run_times": {"this_property": ["r²SCAN+rVV10 single point with electric field gradients (8 atoms, 196 k-points): 22 s on 4 vCPUs (Intel Xeon).", "r²SCAN+rVV10 single point (8 atoms, 196 k-points): 34 s on 4 vCPUs (Intel Xeon).", "Together these used 3.7 vCPU-minutes."]}}